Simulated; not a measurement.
{"material": "amorphous Si₉₄Zr₆ oxynitride with 28% N", "nominal_atomic_percent": {"N": 17.83, "O": 45.86, "Si": 34.13, "Zr": 2.18}, "how_its_cells_were_made": "The learned potential PET-MAD-S 1.6 cooled 6 melts of about 101 atoms (starting temperature 3700 to 4300 K) at 82 to 95 K/ps, with its pressure corrected to DFT's, to 45% of their starting temperature, and then to 300 K in a few ps. VASP, in r²SCAN+rVV10 without spin, then relaxed each glass's atoms and volume at 0 K. Springs kept the hot anions from pairing. So fast a quench leaves more disorder than a real glass has, and the composition may really crystallise or unmix.", "cell": "Number 3 of 6. One cell's values scatter about the glass's.", "atoms_in_the_cell": {"N": 18, "O": 47, "Si": 35, "Zr": 2}, "structure": {"method": "A learned potential's quench, last relaxed in r²SCAN+rVV10 by our DFT code.", "cubic_cell_side_angstrom": 11.094, "positions_angstrom": {"N": [[5.39, 9.54, 3.24], [1.37, 7.41, 5.17], [4.12, 6.82, 5.88], [2.06, 7.93, 7.45], [4.16, 9.37, 8.2], [5.53, 0.29, 7.02], [3.69, 3.77, 6.13], [1.9, 5.31, 6.84], [3.41, 9.67, 5.56], [6.51, 3.09, 6.16], [6.58, 4.78, 1.71], [10.56, 6.58, 7.4], [8.36, 5.42, 8.55], [6.11, 7.18, 8.67], [10.4, 1.68, 1.4], [3.07, 10.96, 3.02], [6.83, 6.0, 6.34], [5.26, 5.39, 10.85]], "O": [[6.55, 9.85, 9.21], [1.68, 10.51, 8.52], [2.58, 8.34, 3.15], [9.19, 7.44, 1.24], [4.14, 5.42, 8.31], [4.88, 1.62, 4.55], [7.22, 2.52, 2.93], [7.36, 3.68, 10.49], [0.94, 4.35, 1.36], [2.83, 6.48, 0.72], [10.62, 0.06, 10.02], [2.04, 3.0, 8.23], [9.89, 7.68, 9.8], [9.71, 5.17, 10.88], [7.49, 0.78, 5.1], [1.93, 2.09, 1.86], [1.9, 0.92, 5.51], [8.35, 7.99, 7.63], [7.84, 4.63, 4.22], [5.3, 4.13, 4.0], [0.99, 9.96, 4.39], [1.62, 5.02, 10.0], [1.15, 10.81, 1.0], [5.86, 0.56, 1.37], [10.4, 1.3, 4.71], [2.16, 8.54, 10.1], [7.58, 6.37, 10.84], [6.15, 7.62, 1.53], [6.23, 7.13, 4.05], [0.44, 6.8, 0.53], [3.46, 0.62, 0.35], [10.98, 0.85, 7.34], [5.89, 8.74, 6.19], [8.13, 0.12, 2.77], [4.94, 2.79, 0.44], [9.1, 4.31, 6.38], [10.49, 9.42, 7.96], [9.83, 9.99, 1.24], [7.55, 1.14, 7.97], [5.51, 1.02, 9.79], [10.78, 8.25, 3.06], [0.81, 2.62, 10.51], [8.1, 8.71, 3.05], [3.74, 9.07, 1.09], [4.49, 7.72, 10.2], [10.73, 4.02, 8.5], [0.75, 3.03, 5.97]], "Si": [[8.24, 5.02, 10.18], [3.78, 9.41, 2.69], [2.39, 10.76, 4.62], [9.86, 7.97, 8.21], [2.05, 3.62, 6.71], [10.71, 0.12, 0.59], [6.85, 1.37, 6.45], [6.29, 0.28, 8.59], [1.07, 8.42, 3.86], [9.48, 8.71, 2.18], [7.43, 6.66, 7.8], [4.77, 9.91, 6.63], [5.45, 8.68, 9.04], [3.62, 5.42, 6.74], [5.78, 7.18, 5.6], [10.01, 6.79, 0.04], [7.55, 4.47, 5.83], [4.99, 3.09, 5.23], [0.08, 10.81, 8.51], [1.02, 3.66, 9.3], [4.97, 1.17, 0.21], [2.41, 0.57, 1.58], [6.52, 8.32, 2.98], [2.48, 9.1, 8.58], [5.99, 3.95, 0.3], [2.85, 8.04, 5.89], [0.67, 2.73, 1.05], [1.01, 6.74, 6.74], [3.15, 7.96, 0.11], [4.96, 6.19, 9.44], [9.78, 5.03, 7.67], [6.72, 4.05, 3.2], [6.39, 6.22, 0.84], [0.38, 1.44, 5.89], [1.48, 5.58, 0.42]], "Zr": [[6.19, 0.5, 3.35], [9.13, 1.6, 3.18]]}}, "density": {"method": "The volume that VASP's r²SCAN+rVV10 gave after the learned potential's quench.", "known_error": "It was 4% from the measured density (root mean square) in 45 oxide glasses and dense films.", "g_per_cm3": 2.64}, "thermal_conductivity": {"method": "Calculated by the harmonic theory of Allen and Feldman, in r²SCAN+rVV10 without spin, by our plane-wave PAW DFT code. That relaxed the cell's atoms again at its volume, to 0.003 eV/Å, and found its force constants by perturbation theory, at 500 eV and Γ. They were interpolated to 4×4×4 wavevectors, with the long-ranged forces of the Born charges. A mode's diffusivity sums its couplings to the others by the heat flux, and we gave that sum's delta function a Gaussian's standard deviation of 1.6 meV, which is four spacings of the lower half of the modes. The modes have Bose–Einstein statistics, and the structure is frozen at every temperature. Anharmonicity, the long free paths of sound waves, any electrons' heat and a film's interfaces are left out.", "known_error": "It usually reads low, and it failed its check on films. For about 55 bulk oxide glasses at room temperature, it gave a median 0.8 of the measured value, and 0.65 to 1.1 for eight in ten. About a quarter of those were measured as diffusivities, which we multiplied by our own heat capacities. For 19 oxide and nitride films the median was 0.8 too, but that range was 0.5 to 1.6, and it predicted the changes between one laboratory's films no better than assuming none. In–Zn and In–Ga–Zn oxides read 0.45 to 0.75, and no oxide of Hf or Zr could be checked. Other temperatures are nearly unchecked, and the cold values can be much lower still, as Si₃N₄'s was at 100 K.", "at_300_k_w_per_m_k": 0.908, "along_x_y_and_z_at_300_k_w_per_m_k": [0.859, 0.86, 1.0], "by_temperature_w_per_m_k": {"100 K": 0.394, "150 K": 0.582, "200 K": 0.722, "250 K": 0.827, "300 K": 0.908, "400 K": 1.02, "500 K": 1.09, "600 K": 1.14}}, "dielectric_response": {"method": "Perturbation theory in r²SCAN+rVV10 by our DFT code, on a shifted 2×2×2 mesh, with the ions' part from the harmonic modes at Γ. One soft mode can dominate that part in a cell.", "known_error": "These weren't themselves checked against measurements. In 356 oxide cells both constants were a median 2% above those of a method in VASP, whose static constant erred by about 25% against measured oxides. That one was 1.6 to 1.8 times too high for five of nine films with much La or Zr, and only 0.4 to 0.6 of the four highest measured constants, those of Nb₂O₅, SrTa₂O₆, LaLuO₃ and a bismuth borate.", "electronic_dielectric_constant": 2.71, "static_dielectric_constant": 5.4, "mean_born_charges_e": {"N": -2.13, "O": -1.76, "Si": 3.21, "Zr": 4.32}}, "run_times": ["r²SCAN+rVV10 relaxation, perturbation theory with a field and Allen–Feldman sums in our DFT code (102 atoms): 381 s on 16 vCPUs (AMD EPYC)."]}